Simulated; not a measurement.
{"formula": "SnTa3S8", "space_group": "P6_3mc", "property": "orbital make-up of the electronic states", "method": {"name": "r²SCAN, with Löwdin's projections of the states", "program": "our DFT code", "known_error": "In our tests on 61 crystals, our DFT code and VASP agreed within 0.05 eV on a centre and 1 point on a share nine times in ten, but another choice of orbitals often changes a share by 10 to 60% of itself, and typically moves a centre by 0.1 eV, or by 0.3 for an early metal's d and 0.7 for a metal's p."}, "notes": ["Our DFT code projects the states on free atoms' orbitals, made orthogonal by Löwdin's method, and our own script averages over energy, so counts and shares are approximate.", "A shell's centre is the mean energy of the middle 80% of its filled states, over all its element's atoms, and its marks are the means around their 10% and 90% points. Its count includes its share of the bonds, so a formally empty shell has one too.", "Energies are from the Fermi level, and states are counted down to −17 eV. A shell may have gaps between its marks, so its centre is a mean and needn't be a level. Weight in a distant band can pull a mark far out, and the centre too.", "Densities of states are of both spins, and are converged to about 5%, except beside narrow peaks and in dips. Those at the Fermi level are averaged over about 0.1 eV, so beside a steep edge they take in its tail.", "The rest of the states lies in shells that aren't named, such as most elements' outer s, or in no orbital, as between the atoms. Most metals' empty p shells aren't projected on, so their neighbours' counts and shares take in part of that weight.", "These states are calculated without spin–orbit coupling, which would split Sn 5p and Ta 5d."], "structure": {"cell": {"a": 6.99, "c": 12.741}, "sites": [["Sn", "2b", "1/3", "2/3", 0], ["Ta", "6c", 0.1651, 0.8349, 0.2479], ["S", "2a", 0, 0, 0.1307], ["S", "2b", "1/3", "2/3", 0.3607], ["S", "6c", 0.1602, 0.8398, 0.856], ["S", "6c", 0.5011, 0.4989, 0.6344]], "relaxed_in": "r²SCAN", "starting_structure": "a calculated one from the Alexandria database"}, "values": {"filled_shells": {"Sn 5s": {"electrons_per_atom": 1.7, "centre_eV": -6.03, "lower_mark_eV": -11.5, "upper_mark_eV": -0.5}, "Sn 5p": {"electrons_per_atom": 1.7, "centre_eV": null, "lower_mark_eV": null, "upper_mark_eV": -2.0}, "Ta 5d": {"electrons_per_atom": 3.6, "centre_eV": null, "lower_mark_eV": null, "upper_mark_eV": -0.9}, "S 3p": {"electrons_per_atom": 4.5, "centre_eV": -3.58, "lower_mark_eV": -5.7, "upper_mark_eV": -1.6}}, "states_at_the_fermi_level_per_eV_per_atom": 0.35, "mean_states_per_eV_per_atom_in_ranges_from_the_fermi_level": {"−1.5 to 0 eV": 0.28, "−0.3 to 0 eV": 0.26, "0 to 0.3 eV": 0.34, "0 to 1.5 eV": 0.39}, "shares_at_the_fermi_level_percent": {"Ta 5d": 64, "S 3p": 25, "Sn 5s": 3, "Sn 5p": 2, "the rest": 6}, "states_at_the_fermi_level_per_eV_per_atom_of_its_element": {"Sn 5s": 0.12, "Sn 5p": 0.09, "Ta 5d": 0.9, "S 3p": 0.13}}, "ground_state": {"method": "r²SCAN", "program": "our DFT code", "energy_above_hull_meV_per_atom": 59, "magnetic_order": "none"}, "notes_on_the_results": {"notes": ["Part of Sn 5p lies far down, among the s bands, which pull its lower mark down to −13.5 eV, and can pull its centre too, which comes out at −6.23 eV, so neither is given as a value.", "Part of Ta 5d lies far down, among the s bands, which pull its lower mark down to −10.8 eV, and can pull its centre too, which comes out at −4.32 eV, so neither is given as a value.", "Within 1.5 eV of the Fermi level the density of states, per eV and atom and averaged over about 0.1 eV, is highest (0.93) at the upper end of that range. Within 1.5 eV of the Fermi level it is lowest (0.056) at −0.85 eV."]}, "run_times": {"this_property": ["Our DFT code, r²SCAN single point with density of states (24 atoms, 108 k-points, 726-point k-mesh for the density of states): 92 s on 16 vCPUs (Intel Xeon)."]}}